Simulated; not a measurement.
{"formula": "Hf2ON2", "space_group": "P1", "property": "refractive index and optical absorption", "method": {"name": "r²SCAN by independent particles, moved to HSE06's gap, without excitons, local fields, phonons or spin–orbit coupling", "program": "dft", "known_error": "In our tests on 54 crystals with direct gaps over 1.2 eV, it missed the refractive index measured below the gap by 3% on average, while Abbe numbers were about a quarter too high, and absorption near the edge was often only half the measured."}, "notes": ["The onsets share the error of HSE06's gap. In our tests on 150 semiconductors to which it gave 1 to 4 eV, HSE06 missed the measured gap by 0.3 eV on average, and was up to about 1 eV too narrow in ionic ones.", "Coordinates of k are in the reciprocal axes of the conventional cell.", "The remaining notes are on the crystal's structure and ground state.", "The gap in r²SCAN is typically 20 to 30% too narrow, by our tests."], "caution": "The crystal's structure or ground state is in some doubt; see the notes after the results.", "structure": {"cell": {"a": 5.388, "b": 6.442, "c": 6.98, "alpha": 76.74, "beta": 89.69, "gamma": 89.96}, "sites": [["Hf", "1a", 0, 0, 0], ["Hf", "1a", 0.0111, 0.4998, -0.0018], ["Hf", "1a", 0.0634, 0.6369, 0.4534], ["Hf", "1a", 0.0675, 0.1341, 0.4571], ["Hf", "1a", 0.4953, 0.9512, 0.1951], ["Hf", "1a", 0.5134, 0.4507, 0.191], ["Hf", "1a", 0.5733, 0.8139, 0.7432], ["Hf", "1a", 0.6089, 0.3218, 0.7158], ["O", "1a", 0.3228, 0.3772, 0.4931], ["O", "1a", 0.3526, 0.0428, 0.8511], ["O", "1a", 0.3565, 0.5305, 0.8466], ["O", "1a", 0.8513, 0.9175, 0.3378], ["N", "1a", 0.2242, 0.7083, 0.1564], ["N", "1a", 0.2257, 0.2119, 0.1605], ["N", "1a", 0.3409, 0.8768, 0.4857], ["N", "1a", 0.7223, 0.7373, 0.0413], ["N", "1a", 0.7289, 0.2456, 0.0271], ["N", "1a", 0.82, 0.4028, 0.3766], ["N", "1a", 0.8445, 0.0607, 0.7147], ["N", "1a", 0.8471, 0.5818, 0.7126]], "relaxed_in": "r²SCAN", "starting_structure": "a calculated one from the Materials Project"}, "values": {"refractive_index_at_long_wavelengths": 2.65, "electronic_permittivity": 7.04, "refractive_index_at_589_nm": 2.85, "refractive_index_at_589_nm_by_polarisation": {"nearly perpendicular to the ab plane": 2.7, "along b": 2.77, "at 3° from a": 3.06}, "birefringence_at_long_wavelengths": 0.192, "birefringence_at_589_nm": 0.362, "abbe_number": null, "onset_of_direct_absorption_at_1_per_μm_eV": 2.36, "onset_above_band_gap_eV": 0.32, "onset_of_direct_absorption_at_10_per_μm_eV": 3.65, "direct_absorption_at_589_nm_per_μm": 0, "efficiency_of_an_ideal_solar_cell_0.5_μm_thick_by_direct_absorption_percent": 12.7}, "ground_state": {"method": "r²SCAN", "program": "dft", "energy_above_hull_meV_per_atom": 72, "magnetic_order": "none"}, "notes_on_the_results": {"notes": ["Every transition is moved up by 0.62 eV, which makes the least direct gap 2.35 eV, as in HSE06. The band gap in HSE06 is 2.04 eV, and without phonons nothing is absorbed between the two.", "The transition across r²SCAN's least direct gap, at the zone-boundary point k = (0, 0, 0.5), is weak: its Kane energy 2|p|²/m is 0.78 eV, as a mean over polarisations. The first transition at that point whose mean Kane energy is 1 eV or more lies 2.81 eV higher.", "Some polarisation reaches 1 per μm at 2.35 eV, and at 2.72 eV all of them do, a spread of 0.37 eV. The first polarisation lies at 11° from a and the last along b, 87° apart.", "Up to 9 eV, the mean ε₂, smoothed by 0.1 eV, has a peak of 7.3 at 6.0 eV.", "The mean index rises by 0.1757 from 656 to 486 nm, for an Abbe number of 10.5, which doesn't count, since the crystal absorbs at or near those wavelengths.", "Sunlight (AM1.5G) offers 13.7 mA/cm² above the band gap of 2.04 eV, of which a film 500 nm thick on a mirror, with no reflection at its front, absorbs 8.0 by direct transitions. With only the radiative loss of a perfect absorber with that gap, a film's efficiency would be 12.7%. With so indirect a gap a real film also absorbs with a phonon's help, as silicon does, and could be far more efficient.", "The remaining notes are on the crystal's structure and ground state.", "The crystal lies 72 meV per atom above another structure of this formula, one from the Materials Project in space group P1 too but with its atoms arranged differently."]}, "run_times": {"this_property": ["HSE06 single point with band energies (20 atoms, 75 k-points, bands at 8 k-points): 2.3 min on 16 vCPUs (Intel Xeon).", "r²SCAN single point with independent-particle optics (20 atoms, 72 k-points, 230 bands, k·p interpolation between the k-points): 89 s on 16 vCPUs (Intel Xeon).", "r²SCAN single point with independent-particle optics (20 atoms, 72 k-points, 1 k-point for the optics, 68 empty bands): 38 s on 16 vCPUs (Intel Xeon).", "Together these used 71 vCPU-minutes."]}}